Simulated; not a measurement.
{"formula": "Ag3TeSe3Cl", "space_group": "R3m", "property": "electric field gradients and quadrupole couplings", "method": {"name": "r²SCAN+rVV10", "program": "dft", "known_error": "In our tests on 74 crystals, 83 quadrupole couplings of various elements lay typically 10% from the measured ones, and within 25% four times in five, though small ones can be far off."}, "notes": ["The gradients are for atoms at rest. Vzz is the tensor's principal value of largest size. A coupling is the size of eQVzz/h, for the isotope's tabulated quadrupole moment Q (Stone, IAEA, INDC(NDS)-0833, 2021).", "Spin–orbit coupling is left out, which can move the gradients at and beside Te. In our tests it moved some heavy elements' by next to nothing, and Bi's in Bi₂Se₃ by over half.", "The remaining notes are on the crystal's structure and ground state.", "r²SCAN+rVV10 puts Cu's and Ag's filled d levels too high, so such a compound's gap is typically 0.6 to 1.1 eV too narrow, and can close."], "structure": {"cell": {"a": 8.051, "c": 11.714}, "sites": [["Ag", "9b", 0.1419, 0.8581, 0], ["Te", "3a", 0, 0, 0.6672], ["Se", "9b", 0.1572, 0.8428, 0.7752], ["Cl", "3a", 0, 0, 0.3222]], "relaxed_in": "r²SCAN+rVV10", "starting_structure": "a calculated one, made by putting other elements into a structure from the Materials Project or the Crystallography Open Database and relaxing it with the learned potential PET-OMat"}, "values": {"sites": {"Ag": {"Vzz_1e21_V_per_m2": 4.35, "asymmetry": 0.72}, "Te": {"Vzz_1e21_V_per_m2": -30.4, "asymmetry": 0.0}, "Se": {"Vzz_1e21_V_per_m2": 44.2, "asymmetry": 0.29}, "Cl": {"Vzz_1e21_V_per_m2": -6.38, "asymmetry": 0.0, "Vzz_axis": "along c", "isotope": "35Cl", "quadrupole_coupling_size_MHz": 12.6, "highest_NQR_line_MHz": 6.3}}}, "ground_state": {"method": "r²SCAN+rVV10", "program": "dft", "energy_above_hull_meV_per_atom": 32, "magnetic_order": "none"}, "notes_on_the_results": {"notes": ["By Löwdin's projections, Cl's p orbital along the axis of Vzz holds 1.94 electrons, and the two across it 1.86 each on average. These counts move charge from anions to cations, so they compare only between sites with like neighbours, and to about 0.03 electron. In our tests an imbalance of under 0.2 electron followed the gradient poorly."]}, "run_times": {"this_property": ["r²SCAN+rVV10 single point with electric field gradients (8 atoms, 196 k-points): 13 s on 4 vCPUs (AMD EPYC).", "r²SCAN+rVV10 single point (8 atoms, 196 k-points): 28 s on 4 vCPUs (Intel Xeon).", "Together these used 2.7 vCPU-minutes."]}}